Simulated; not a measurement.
{"formula": "Y3AgAl3Si2", "space_group": "P-62m", "property": "orbital make-up of the electronic states", "method": {"name": "r²SCAN, with Löwdin's projections of the states", "program": "our DFT code", "known_error": "In our tests on 61 crystals, our DFT code and VASP agreed within 0.05 eV on a centre and 1 point on a share nine times in ten, but another choice of orbitals often changes a share by 10 to 60% of itself, and typically moves a centre by 0.1 eV, or by 0.3 for an early metal's d and 0.7 for a metal's p."}, "notes": ["Our DFT code projects the states on free atoms' orbitals, made orthogonal by Löwdin's method, and our own script averages over energy, so counts and shares are approximate.", "A shell's centre is the mean energy of the middle 80% of its filled states, over all its element's atoms, and its marks are the means around their 10% and 90% points. Its count includes its share of the bonds, so a formally empty shell has one too.", "Energies are from the Fermi level, and states are counted down to −12 eV, or −17 for Y 4d, Al 3p and Si 3p. A shell may have gaps between its marks, so its centre is a mean and needn't be a level. Weight in a distant band can pull a mark far out, and the centre too.", "Densities of states are of both spins, and are converged to about 5%, except beside narrow peaks and in dips. Those at the Fermi level are averaged over about 0.1 eV, so beside a steep edge they take in its tail.", "The rest of the states lies in shells that aren't named, such as most elements' outer s, or in no orbital, as between the atoms. Most metals' empty p shells aren't projected on, so their neighbours' counts and shares take in part of that weight.", "The d shell of Y is wide enough to take in part of the neighbours' states, so its weight in the filled states and at the Fermi level can be too high."], "structure": {"cell": {"a": 6.956, "c": 4.272}, "sites": [["Y", "3f", 0.4168, 0, 0], ["Ag", "1a", 0, 0, 0], ["Al", "3g", 0.7566, 0, 0.5], ["Si", "2d", "1/3", "2/3", 0.5]], "relaxed_in": "r²SCAN", "starting_structure": "a calculated one from the Alexandria database"}, "values": {"filled_shells": {"Y 4d": {"electrons_per_atom": 2.2, "centre_eV": -2.6, "lower_mark_eV": -7.0, "upper_mark_eV": -0.4}, "Ag 4d": {"electrons_per_atom": 9.7, "centre_eV": -6.28, "lower_mark_eV": -6.8, "upper_mark_eV": -5.3}, "Al 3p": {"electrons_per_atom": 2.3, "centre_eV": -3.5, "lower_mark_eV": -7.9, "upper_mark_eV": -0.9}, "Si 3p": {"electrons_per_atom": 3.0, "centre_eV": -3.08, "lower_mark_eV": -5.6, "upper_mark_eV": -1.4}}, "states_at_the_fermi_level_per_eV_per_atom": 0.42, "mean_states_per_eV_per_atom_in_ranges_from_the_fermi_level": {"−1.5 to 0 eV": 0.32, "−0.3 to 0 eV": 0.45, "0 to 0.3 eV": 0.36, "0 to 1.5 eV": 0.5}, "shares_at_the_fermi_level_percent": {"Y 4d": 48, "Al 3p": 20, "Si 3p": 14, "Ag 4d": 3, "the rest": 15}, "states_at_the_fermi_level_per_eV_per_atom_of_its_element": {"Y 4d": 0.61, "Ag 4d": 0.13, "Al 3p": 0.25, "Si 3p": 0.26}}, "ground_state": {"method": "r²SCAN", "program": "our DFT code", "energy_above_hull_meV_per_atom": 10, "magnetic_order": "none"}, "notes_on_the_results": {"notes": ["Within 1.5 eV of the Fermi level the density of states, per eV and atom and averaged over about 0.1 eV, is highest (1.05) at +1.10 eV. It stays above half of that from +0.88 to +1.28 eV. Within 1.5 eV of the Fermi level it is lowest (0.12) at −0.95 eV."]}, "run_times": {"this_property": ["Our DFT code, r²SCAN single point with density of states (9 atoms, 288 k-points, 1,815-point k-mesh for the density of states): 48 s on 4 vCPUs (AMD EPYC)."]}}